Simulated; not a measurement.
{"step": "POF3* → PF3* + O*", "face": "Rh(211)", "about": "Part of a network of reactions for the thermal atomic layer deposition of Rh on itself. The slab was cut from the crystal at rev-vdW-DF2's lattice (a = 3.811 Å), and is 8.4 Å thick, with its lowest 50% of atoms held. It has (111) terraces three atoms wide, between (100) steps. In rev-vdW-DF2's tests of this slab with Cl, CO and an adatom, a finer k-mesh than the energies' moved an energy of adsorption by up to 0.02 eV (1.3%), a wider cell (where the site was the same) by 0.006 eV (0.4%), and more held layers by 0.03 eV (1.7%), where the percentages are of those energies' mean size. The clean slab has no moment in rev-vdW-DF2, but r²SCAN+rVV10 has a magnetic state that is 2 meV an atom lower, which isn't used.", "method": "Plane-wave PAW DFT in our DFT code. rev-vdW-DF2 made the structures and vibrations, from starts that learned potentials proposed, and r²SCAN+rVV10, optB88-vdW and RPBE are single points on those structures. optB88-vdW is close kin to rev-vdW-DF2, so their agreement shows little, and RPBE has no dispersion, so it binds large fragments too weakly. A star marks what is adsorbed. Each fragment is alone in its cell on a clean face, where a film that grows is crowded and rough. Energies are electronic, with no zero-point energy unless they say so. The slab is Rh72, with its lowest 36 atoms held, in a cell of 1.07 nm² by 25 Å, with a dipole correction. Its k-mesh is 2×2 shifted for structures and 3×3 for energies, which are extrapolated from a Gaussian smearing of 0.2 eV. Each energy had a search for lower electronic states. rev-vdW-DF2's also tested for a magnet, and the other methods have spin only where it found one. Wavenumbers are with the slab held still, so by the reduced mass the stretch of a bond to one of its atoms is too low, by up to about half where that atom is much the lighter. Reactants and products are each at their lowest found, and apart, from runs that aren't among those timed here. Free molecules and solids were relaxed in rev-vdW-DF2 too, in cells and meshes of their own, and each method has one cutoff for them and the slab. Atoms count as bonded within 1.22 times the sum of their covalent radii plus 0.1 Å, and hollows of different stacking aren't told apart.", "search": "The learned potential PET-MAD began 18 scans and 40 guesses with the bonds half made, and refined the lowest, which it also tried at 24 other places. Another learned potential climbed from 32 copies of the lowest tops. DFT tried 4 of the lowest paths, and a lower one may exist. Moves between sites and conformers are taken to be faster than the step. One calculator jumped between all these structures, which is the likely cause of any warning on its trajectory's energy.", "known_errors": ["Against 15 barriers of small molecules on Ru, Rh, Ir and NiAl, derived from measurements (three are those of functionals that match molecular beams, one of them RPBE), the mean absolute error was 0.41 eV (46% of the mean size) in rev-vdW-DF2, 0.50 (55%) in r²SCAN+rVV10, 0.35 (39%) in optB88-vdW and 0.16 (18%) in RPBE. On average rev-vdW-DF2 put the 7 from the gas 0.56 eV (77%) too low, the 5 splittings on the surface 0.29 eV (31%) too low and the 3 recombinations 0.28 eV (22%) too high. In rev-vdW-DF2, 29 differences between them of over 0.2 eV (0.87 on average) were 58% off, and 86% had the right sign. So rev-vdW-DF2 missed our pass mark (0.2 eV and 25%, with differences under 50% off and 85% right in sign). RPBE met it. Trends between faces are barely tested. No measured case had a halogen, a precursor or a large ligand, or was on Mo or a silicide.", "A random 162 steps were searched again on PET-MAD alone, about three times as hard and from another seed. In rev-vdW-DF2 its top was over 0.1 eV lower (about 14% of a typical barrier) in 24, and that much higher in 11. Only 10 of the lower ones were converged saddles that lead to the products, and those were at most 0.5 eV lower.", "As a test of the program alone, VASP made r²SCAN+rVV10 single points on the same structures for 1099 steps of smaller fragments without spin. Its barriers differed from our DFT code's by a mean 0.004 eV (0.6% of their mean size), and by at most 0.03."], "outcome": "The top is a saddle that was converged on DFT's forces, with a negative curvature along its mode. DFT relaxations from its two sides gave the structures before and after it. Those could stop at 0.05 eV/Å, so either may be a shelf and no true minimum.", "top_above_the_reactants_eV": {"rev-vdW-DF2": 0.07, "r²SCAN+rVV10": 0.12, "optB88-vdW": 0.06, "RPBE": 0.06, "range": "0.06 eV, of values near zero (0.06 eV without RPBE)"}, "top_above_the_free_molecule_eV": {"rev-vdW-DF2": -0.79, "r²SCAN+rVV10": -0.92, "optB88-vdW": -0.84, "RPBE": 0.12, "range": "1.04 eV, 156% of their mean size (0.13 eV without RPBE)", "signs": "differ, but only by RPBE's"}, "reaction_energy_eV": {"rev-vdW-DF2": -0.56, "r²SCAN+rVV10": -0.47, "optB88-vdW": -0.55, "RPBE": -0.84, "range": "0.37 eV, 61% of their mean size (0.09 eV without RPBE)", "signs": "agree"}, "rates": {"about": "By transition-state theory, at kT/h over the highest in free energy of the top and the two sides, with no tunnelling, diffusion or count of equivalent paths. Where two fragments meet, a constant is per site, and is to be multiplied by both coverages. The adsorbate's atoms vibrate harmonically on a rigid slab, with imaginary modes and those under 50 cm⁻¹ raised to that, which understates the entropy of what is loosely bound.", "°C": [200, 300, 400], "forward": {"rev-vdW-DF2_zero_point_change_to_the_top_eV": -0.02, "rev-vdW-DF2_prefactor_over_the_top_at_300_°C_per_s": "5.4e+12", "log10_rate_constant_per_s": {"rev-vdW-DF2": [12.2, 12.3, 12.4], "r²SCAN+rVV10": [11.6, 11.8, 12.0], "optB88-vdW": [12.3, 12.4, 12.5], "RPBE": [12.2, 12.3, 12.4], "range": [0.7, 0.6, 0.5], "range_without_RPBE": [0.7, 0.6, 0.5]}}, "backward": {"rev-vdW-DF2_zero_point_change_to_the_top_eV": -0.01, "rev-vdW-DF2_prefactor_over_the_top_at_300_°C_per_s": "9.9e+11", "log10_rate_constant_per_s": {"rev-vdW-DF2": [5.4, 6.6, 7.4], "r²SCAN+rVV10": [5.7, 6.8, 7.6], "optB88-vdW": [5.6, 6.7, 7.5], "RPBE": [2.4, 4.1, 5.3], "range": [3.3, 2.7, 2.3], "range_without_RPBE": [0.3, 0.2, 0.2]}}, "from_the_gas": {"about": "Of an ideal gas that is trapped at every collision, and then either leaves or takes this step, on 15 sites a nm².", "collisions_per_site_and_s_at_10_Pa": [7900.0, 7200.0, 6600.0], "log10_chance_per_collision": {"rev-vdW-DF2": [0.0, 0.0, 0.0], "r²SCAN+rVV10": [0.0, 0.0, 0.0], "optB88-vdW": [0.0, 0.0, 0.0], "RPBE": [-5.5, -5.2, -4.9], "range": [5.5, 5.2, 4.9], "range_without_RPBE": [0.0, 0.0, 0.0]}}}, "in_rev-vdW-DF2": {"apart": {"POF3*": "O to 2 Rh; P to 1 Rh", "PF3*": "P to 1 Rh", "O*": "O to 2 Rh"}, "along_the_path": {"before": {"eV_against_the_top_on_the_structures_mesh": -0.07, "parting_O1–P2_Å": 1.77, "bonded": "O to 2 Rh; P to 1 Rh"}, "top": {"eV_against_the_top_on_the_structures_mesh": 0.0, "parting_O1–P2_Å": 2.12, "bonded": "O to 2 Rh; P to 1 Rh"}, "after": {"eV_against_the_top_on_the_structures_mesh": -0.39, "parting_O1–P2_Å": 3.27, "bonded": "O to 2 Rh; P to 1 Rh"}}, "at_the_top": {"bonds_to_the_slab_Å": {"O1–Rh(s)": [1.97, 1.97], "P2–Rh(s)": [2.24]}, "own_bonds_Å": {"O1–P2": 2.12, "P2–F3": 1.58, "P2–F4": 1.58, "P2–F5": 1.62}, "bader_charge_e": -0.67, "bader_charges_e": {"O1": -0.82, "P2": 2.54, "F3": -0.79, "F4": -0.79, "F5": -0.81}, "work_function_eV": {"clean": 5.15, "with_it": 5.65}, "d_band_centre_of_the_bonded_atoms_when_clean_eV": -1.69, "largest_move_of_a_slab_atom_Å": 0.13, "wavenumbers_cm-1": "191i 45 87 89 178 198 209 338 374 405 487 531 698 808 842", "structure_Å": "O1 0.00 0.00 1.46; P2 -1.34 -1.64 1.63; F3 -2.13 -0.66 2.57; F4 -0.22 -2.22 2.57; F5 -2.34 -2.87 1.92; Rh(s) 1.26 -0.60 0.07; Rh(s) -0.84 1.11 0.07; Rh(s) -1.22 -1.50 -0.61"}}, "notes": ["No barrier was sought between the gas and its adsorbed state."], "run_times": ["a search for a fragment's poses with the learned potential PET-MAD (77 atoms): 998 s on 16 vCPUs (Intel Xeon).", "a search for a step's saddles with the learned potential PET-MAD (77 atoms): 439 s on 16 vCPUs (AMD EPYC).", "rev-vdW-DF2 search for a saddle and its ends in our DFT code, with the learned potential PET-MAD choosing the steps, 2 runs (77 atoms): 401 to 435 s each on 16 vCPUs (AMD EPYC).", "rev-vdW-DF2 relaxation of a slab in our DFT code (72 atoms): 34 s on 16 vCPUs (AMD EPYC).", "rev-vdW-DF2 single point on a slab in our DFT code, with a search for lower electronic states, 3 runs (72 to 77 atoms): 25 to 363 s each on 16 vCPUs (AMD EPYC).", "r²SCAN+rVV10 single point on a slab in our DFT code, with a search for lower electronic states, 2 runs (72 to 77 atoms): 122 to 269 s each on 16 vCPUs (AMD EPYC, Intel Xeon).", "optB88-vdW single point on a slab in our DFT code, with a search for lower electronic states, 2 runs (72 to 77 atoms): 38 to 51 s each on 16 vCPUs (AMD EPYC).", "RPBE single point on a slab in our DFT code, with a search for lower electronic states, 2 runs (72 to 77 atoms): 29 to 54 s each on 16 vCPUs (AMD EPYC, Intel Xeon).", "searches for saddles and their ends with a learned potential, and not DFT (77 atoms): 20 s on one shared H100.", "rev-vdW-DF2 force constants of an adsorbate by finite differences in our DFT code (77 atoms): 677 s on 16 vCPUs (Intel Xeon)."]}